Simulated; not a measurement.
{"formula": "BaZn3Sn4O12", "space_group": "Im-3", "property": "point defect", "of": {"defect": "interstitial H"}, "method": {"name": "HSE06 supercell at one k-point, with the atoms held where r²SCAN left them after a search in PBEsol, and corrected for its size", "program": "VASP 6.6.1, with our DFT code for the band gap and the permittivities, and pydefect 0.10.1 for the correction", "known_error": "Hydrogen's levels were 0.09 eV from measured ones on average in eight semiconductors."}, "notes": ["Charges from +1 to −1 were calculated, in a supercell of 80 atoms whose images lie 11.0 Å apart. There, at one mean-value k-point, away from Γ, VASP relaxed eleven defect structures with PBEsol, and then, with r²SCAN, the best at each charge that the defect held. A relaxation stops, often at its first step in the second functional, once it is predicted to gain under 4 meV more in the first or 8 meV in the second, and that gain is counted. One that runs out of steps may have up to 50 meV left. The size correction (after Kumagai and Oba) uses a static permittivity of 22.", "Only its likeliest places were calculated, so a lower one may have been missed. Only the nearest neighbours are listed, so longer bonds may be left out.", "The remaining notes are on the crystal's structure and ground state.", "The gap of an oxide of Zn, Cd, In or tetravalent Sn in r²SCAN is often half the real one."], "caution": "Some of these results are doubtful; see the notes after them.", "structure": {"cell": {"a": 7.794}, "sites": [["Ba", "2a", 0, 0, 0], ["Zn", "6b", 0, 0.5, 0.5], ["Sn", "8c", 0.25, 0.25, 0.25], ["O", "24g", 0, 0.1814, 0.3104]], "relaxed_in": "r²SCAN", "starting_structure": "a calculated one from the Alexandria database"}, "values": {"host_band_gap_eV": 2.95, "stable_charges": [1, 0], "transition_levels": [{"charges": "+1/0", "above_valence_band_eV": 2.95, "below_conduction_band_eV": 0.0, "kind": "shallow donor"}]}, "ground_state": {"method": "r²SCAN", "program": "our DFT code", "energy_above_hull_meV_per_atom": 79, "magnetic_order": "none"}, "notes_on_the_results": {"notes": ["VASP then ran HSE06 on two of the defect's structures and on the perfect cell, with the atoms held. Those are the states that were stable in r²SCAN or might become so, and the hybrid hasn't tested any other charge. The valence-band top is the perfect cell's highest level, moved by r²SCAN's step from its k-point to the true top, and the gap of 3.0 eV is HSE06's by our DFT code. These values leave out spin–orbit coupling, which hardly changes the ground state's gap.", "As the Fermi level rises through the gap, the defect's charge goes from +1 to 0. (+1/0) is shallow: no deeper state of its electron was found, and a hydrogen-like model with a calculated band mass of 0.24 free-electron masses binds it by under 0.01 eV. No negative state was found to be stable in the gap.", "Counting from the valence-band top, the study from r²SCAN's energies, in the same gap, has (+1/0) shallow, under 0.01 eV from the conduction-band bottom by a hydrogen-like model.", "At a charge of +1, it has 1 O at 1.01 Å.", "In HSE06 some of the charge is in a band at a charge of 0, so that state is left out.", "These further numbers aren't settled. A state at a charge of 0 isn't counted, since some of the charge is in a band. If it is counted, then by HSE06's own states, at +1 and 0, (+1/0) lies 0.74 eV inside the conduction band. The energy of so spread an electron depends on the cell. At its one k-point, the perfect crystal's lowest empty level lies 0.94 eV above the conduction-band bottom, and the electron gains up to 0.14 eV by exchange with itself.", "A shallow level's depth isn't the hybrid's own, since the model takes its mass and permittivity from the study in r²SCAN. HSE06 often makes so wide a gap too narrow, by a few tenths of an eV or, in the widest, by over 2 eV, so levels may lie further from one edge or both than is given, and one just inside the true gap may be missed."]}, "run_times": {"this_property": ["Our DFT code, r²SCAN single point (20 atoms, 32 k-points): 7 s on 4 vCPUs (Intel Xeon).", "Our DFT code, HSE06 single point with band energies (20 atoms, 32 k-points, bands at 1 k-point): 53 s on 16 vCPUs (Intel Xeon).", "Our DFT code, r²SCAN single point with band energies (20 atoms, 5×5×5 k-mesh, bands at 4 k-points): 11 s on 4 vCPUs (Intel Xeon).", "Our DFT code, r²SCAN DFPT Γ-point phonons, permittivity and Born charges with their ground state (20 atoms, 4×4×4 k-mesh, further k-points of its own for the field's response): 71 s on 16 vCPUs (Intel Xeon).", "Our DFT code, r²SCAN DFPT Γ-point phonons with their ground state (20 atoms, 256 k-points): 1.7 min on 16 vCPUs (Intel Xeon).", "pydefect, finite-size charge corrections, 12 runs: 1 to 3 s each on 4 vCPUs, summing to 32 s.", "Its runs, timed or not, include those on the perfect crystal, and the semilocal search for the defect's structures."]}}